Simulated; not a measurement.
{"formula": "BaVS3", "space_group": "Cc", "property": "effective masses", "method": {"name": "r²SCAN without spin–orbit coupling or phonons, as the bare bands' conductivity masses, averaged over each edge's carriers at 300 K", "program": "The DFT code and BoltzTraP2 26.3.1", "known_error": "We have no test on magnets or on bands as narrow as its electrons' and holes', whose masses depend strongly on the functional, and whose real carriers often hop as small polarons."}, "notes": ["A carrier's mass is the harmonic mean over directions.", "The distance to the next band is the least at one k-point, among the states within 0.1 eV of the edge.", "A density-of-states mass is that of one band with both spins which would hold as many carriers.", "The moments are held in their order, which a real crystal may have lost at 300 K. Another order, even of nearly the same energy, can halve or double a heavy mass.", "The remaining notes are on the crystal's structure and ground state.", "r²SCAN can choose the wrong magnetic order, or give one to a crystal that really has none."], "caution": "Some of these results are doubtful; see the notes after them.", "structure": {"cell": {"a": 6.882, "b": 11.819, "c": 5.922, "beta": 99.84}, "sites": [["Ba", "4a", 0, 0.1703, 0], ["V", "4a", 0.0161, 0.457, 0.6855], ["S", "4a", 0.017, 0.2975, 0.5146], ["S", "4a", 0.2461, 0.4381, 0.0302], ["S", "4a", 0.2834, 0.0593, 0.4337]], "relaxed_in": "r²SCAN", "starting_structure": "a calculated one from the Materials Project"}, "values": {"electron_mass_mₑ": 3.5, "electron_masses_by_direction_mₑ": {"along b": 2.1, "at 22° from a": 4.5, "at 22° from the normal to the ab plane": 6.1}, "electron_density_of_states_mass_mₑ": 2.5, "effective_density_of_conduction_states_at_300_K_per_cm3": 9.8e+19, "conduction_bottom_at": "Γ", "distance_to_the_next_conduction_band_of_its_spin_eV": 0.0, "distance_to_the_conduction_bottom_of_the_other_spin_eV": 0.19, "hole_mass_mₑ": 4.7, "hole_masses_by_direction_mₑ": {"at 12° from c": 2.8, "along b": 5.4, "at 12° from the normal to the bc plane": 9.6}, "hole_density_of_states_mass_mₑ": 3.9, "effective_density_of_valence_states_at_300_K_per_cm3": 1.9e+20, "valence_top_at": "Γ", "distance_to_the_next_valence_band_of_its_spin_eV": 0.0, "distance_to_the_valence_top_of_the_other_spin_eV": 0.77}, "ground_state": {"method": "r²SCAN", "program": "dft", "energy_above_hull_meV_per_atom": 6, "magnetic_order": "ferromagnetic"}, "notes_on_the_results": {"notes": ["The gap of these bands, 0.73 eV, is well under HSE06's, 2.10, but HSE06 can overstate the gaps of such compounds, so either may be the nearer.", "The remaining notes are on the crystal's structure and ground state.", "The crystal's relaxation began in space group C222_1 with 10 atoms in the primitive cell, and didn't keep that symmetry.", "Without a U, the gap in r²SCAN of a compound with moments on an open d shell can be several times too narrow."]}, "run_times": {"this_property": ["r²SCAN single point with band energies, 5 runs (10 atoms, 210 k-points, spin-polarised): from 29 s to 50 s (both of those: bands at 320 k-points) on 16 vCPUs (AMD EPYC), summing to 3.3 min.", "BoltzTraP2, band interpolation and Boltzmann transport (10 atoms, 7 bands, 665 irreducible k-points): 11 s on 4 vCPUs (AMD EPYC).", "Together these used 54 vCPU-minutes."]}}